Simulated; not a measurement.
{"property": "binding of a point defect to a dislocation", "host": "Si", "host_structure": "diamond-cubic", "dislocation": "Lomer edge dislocation", "burgers_vector": "1/2⟨110⟩, 3.85 Å long", "line": "⟨110⟩", "glide_plane": "{001}", "form": "5/7 ring (rings as seen along the line)", "defect": "Si vacancy", "series": ["Substitutes for Si, and its vacancy, at the Lomer edge dislocation in Si, by defect", "Si vacancy at the dislocations of Si, by dislocation", "A vacancy at the Lomer edge dislocation in diamond-cubic elements, by host"], "definition": "The defect's energy in the perfect crystal less that at its best place found at the core, each over the same cell without it, so that a positive value means attraction. The defect is defined by the atoms added and removed, and may take any shape. The main value has the Fermi level at the middle of each method's own gap, and on each side the charge that HSE06 makes stable there, among those found. The cores' own bands keep their filling.", "cell": "A periodic cell of 560 atoms, 15.4 Å long along the line, has two straight dislocations of opposite sign. Each lies 19 Å from the nearest other, and the cell was strained to cancel its mean stress, except along the line. One dislocation takes the defect.", "method": "Plane-wave PAW DFT in our DFT code, at 0 K, with no vibrations or spin–orbit coupling. Every run has a cutoff of 330 eV (the middle of its fade, and below the program's default for many elements) and Gaussian smearing of 0.01 eV. r²SCAN relaxed the structures, at its own lattice. The values in HSE06 and a dielectric-dependent r²SCAN hybrid (8.5% exact exchange, which is 1/ε∞ in r²SCAN) are single points on those. Each supercell's energy follows our DFT code's search for lower electronic states, magnetic ones included. The reference is a perfect supercell of 576 atoms with the same length along the line. Forces are under 0.02 eV/Å, at the k-point (¼, ¼, ¼). Charged cells have Kumagai and Oba's correction, with r²SCAN's static permittivity (a mean of 11.7), and the two cells are aligned by the potential at the atoms farthest from the cores. A charge counts only where our own test finds its carriers bound to the defect, and not spread through the cell or along a core. A carrier that only a hybrid's own relaxation would trap is missed.", "search": "At the core the learned potential PET-MAD made 65 relaxations, from unlike sites and from random leaps. At each charge of the main search another learned potential relaxed 45 starts. DFT relaxed 12 structures: the lowest of those and some sites picked for their strain or bonding, and at other charges its own lowest. The perfect crystal was searched likewise, with 15 in DFT.", "known_errors": "This kind of calculation missed its small check against measurements. In Si, r²SCAN binds neutral O 44% and neutral B 90% more strongly than measured, and neutral Au 53% more weakly, though measurements average over sites. A weaker check of sites, mostly against images of nitride alloys, passed with 9 of 10: in eight cases in GaN, AlN and diamond (four from one experiment) r²SCAN puts the solute on the observed side of the core, as its size alone would, and in GaN it picks the dislocation that gathers more Al, but not the one that gathers more Mg. Binding energies in other hosts, and the charge levels, are unchecked. In 15 repeats, a cell with 1.8 times the atoms changed r²SCAN's binding by 0.025 eV (3%) on average, and by up to 0.08 eV (20%) for a charged dopant in GaAs. In 5, a longer line changed it by 0.016 eV (1%) on average. In 29 random cases, two searches from different seeds, one twice as wide and neither with exchanges of atoms, gave main values within 0.05 eV in 25. For a vacancy and an interstitial in SiC they differed by 0.6 and 0.7 eV (19 and 66%). In 6 cases the energy at some charge differed by over 0.1 eV, so the other charges and the levels are less sure. On 67 bindings in 14 semiconductors, r²SCAN in VASP differed by 0.024 eV (2%) on average, and at most by 0.18 eV (43%), for Cu in InP. That leaves out five in which VASP ended in another spin state, and those in which it gave no value. In 58 tests of r²SCAN, PBEsol and RPBE on small cells, these settings gave forces within 0.5% of those at 600 eV with the default cores.", "doubts": ["Some of these results are doubtful; see the notes after them."], "charge": {"at_the_core": 0, "in_the_perfect_crystal": 0}, "binding_energy_eV": {"r²SCAN": 2.09, "HSE06": 2.23, "dielectric-dependent r²SCAN hybrid": 2.15}, "agreement": "All find attraction. They span 0.14 eV, or 6% of their mean size.", "by_charge": {"+2": {"r²SCAN at the core": "leaves holes in a band", "r²SCAN in the perfect crystal": "4 Si at 2.33–2.39 Å from the defect's middle, 0.0 μB, and metastable, as freeing carriers to a band gains 0.08 eV"}, "+1": {"r²SCAN at the core": "not calculated", "r²SCAN in the perfect crystal": "4 Si at 2.23–2.38 Å from the defect's middle, 1.0 μB"}, "0": {"r²SCAN at the core": "4 Si at 1.73–1.95 Å from the defect's middle, 0.0 μB", "r²SCAN in the perfect crystal": "4 Si at 2.08–2.09 Å from the defect's middle, 0.0 μB", "binding_eV": {"r²SCAN": 2.09, "HSE06": 2.23}}, "−1": {"r²SCAN at the core": "4 Si at 0.63–2.22 Å from the defect's middle, 1.0 μB, but not stable while the clean core is neutral, so the core itself may hold these carriers", "r²SCAN in the perfect crystal": "4 Si at 1.97–2.15 Å from the defect's middle, 1.0 μB"}, "−2": {"r²SCAN at the core": "a central Si with 6 Si at 2.40–2.60 Å, 0.0 μB, but not stable while the clean core is neutral, so the core itself may hold these carriers", "r²SCAN in the perfect crystal": "a central Si with 6 Si at 2.64–2.66 Å, 0.0 μB"}}, "charge_levels": {"about": "Transitions between the charges that count, in eV above the perfect crystal's valence edge, so with no shallow, hydrogen-like ones. HSE06 has only the charges that r²SCAN makes stable, or nearly so, in or near its gap, at the core or in the crystal. The core's are given only within the window in which the clean core stays neutral, as judged by the clean array's bands and by opening a bond to trap two carriers.", "r²SCAN": {"crystal's_gap": 0.77, "in_the_perfect_crystal": {"+1/0": 0.03, "0/−1": 0.56, "−1/−2": 0.71}, "window": [0.21, 0.54], "at_the_core": "none found", "binding_eV_with_the_Fermi_level_at_the_window's_ends": [2.09, 2.09]}, "HSE06": {"crystal's_gap": 1.15, "in_the_perfect_crystal": {"+2/+1": 0.07, "+1/0": 0.12, "0/−1": 0.79, "−1/−2": 0.94}, "window": [0.23, 0.93], "at_the_core": "none found", "binding_eV_with_the_Fermi_level_at_the_window's_ends": [2.23, 2.09]}}, "by_place": {"about": "r²SCAN's binding at each unlike place that it relaxed, with the charge 0 there and in the perfect crystal. A vacancy that hopped has no volume here.", "columns": ["x from the core's middle (Å)", "y", "the clean site's volume (% over the crystal's)", "nearest atoms", "binding (eV)"], "rows": [[0.0, 4.0, null, "4 Si at 1.73–1.95 Å from the defect's middle", 2.09], [0.0, 4.0, -10.9, "4 Si at 1.72–1.95 Å from the defect's middle", 2.09], [0.0, 5.3, -8.4, "4 Si at 1.86–1.91 Å from the defect's middle", 1.96], [0.0, -3.1, 20.7, "2 Si at 2.33 Å from the defect's middle, with 2 μB, for 0 in the crystal", 0.6], [-9.7, -7.5, -0.1, "4 Si at 1.89–2.24 Å from the defect's middle", 0.38, "between the dislocations"]]}, "structures_in_r²SCAN": {"about": "Of the main states. Atoms are given in Å from the middle of the defect, with z along the line, and at the core y normal to {001}. The crystal's nearest neighbours are 2.36 Å apart.", "clean_core": {"period_ang": 3.85, "in_7.70_ang_of_line": {"rings_of_3_4_5_or_7_atoms": {"5": 4, "7": 4}, "atoms_without_their_four_usual_neighbours": {}}, "shortest_and_longest_bonds_ang": {"Si–Si": [2.27, 2.56]}, "least_and_greatest_bond_angle_deg": [96, 129]}, "at_the_core": {"ang_from_the_core's_middle": 4.0, "side": "the extra half-plane's (compressed)", "nearest_atoms": "4 Si at 1.73–1.95 Å from the defect's middle", "moment_added_to_the_cell_muB": 0.0, "atoms": ["Si 1.33 -1.05 0.35", "Si -1.33 -1.06 -0.35", "Si -0.23 0.87 -1.72", "Si 0.23 0.87 1.72", "Si -1.13 -2.55 1.70", "Si 1.13 -2.55 -1.70", "Si -1.71 2.25 1.81", "Si 1.71 2.25 -1.81", "Si -3.48 -0.20 -0.06", "Si 3.49 -0.20 0.06", "Si 1.19 -2.67 2.03", "Si -1.20 -2.67 -2.03", "Si -1.92 2.42 -1.94", "Si 1.92 2.42 1.94", "Si -0.05 0.03 -3.85", "Si 0.05 0.03 3.85", "Si -1.90 3.68 -0.01", "Si 1.90 3.68 0.01"]}, "in_the_perfect_crystal": {"nearest_atoms": "4 Si at 2.08–2.09 Å from the defect's middle", "moment_added_to_the_cell_muB": 0.0, "relaxation_volume_from_the_cell's_pressure_ang3": -21.2, "atoms": ["Si -1.02 0.41 1.77", "Si -0.14 -2.06 0.26", "Si 1.90 0.82 -0.27", "Si -0.73 0.82 -1.78", "Si -1.05 2.90 1.81", "Si 3.12 0.02 1.75", "Si -3.08 0.02 -1.81", "Si 1.02 -2.95 -1.75", "Si 2.21 3.15 -0.08", "Si -2.23 -3.13 0.07", "Si -0.02 -0.06 3.85", "Si -3.32 -0.06 1.95", "Si -1.05 3.15 -1.95", "Si 0.05 0.04 -3.85", "Si 1.07 -3.13 1.98", "Si 3.31 0.04 -1.98"]}}, "notes_on_the_results": {"doubts": ["So whatever happens over about 5 Å from a core may owe more to the cell than to a lone dislocation."]}, "run_times": ["r²SCAN relaxation of the host alone in the dipole's cell, with a search for lower electronic states, in our DFT code (560 atoms): 302 s on 32 vCPUs (AMD EPYC).", "a search of a defect's sites and shapes, with the learned potential PET-MAD, 2 runs (560 to 576 atoms): 171 to 432 s each on 16 vCPUs (AMD EPYC, Intel Xeon).", "r²SCAN relaxation of the defect in the dipole's cell, with a search for lower electronic states, in our DFT code, 12 runs (559 atoms): 361 to 3,222 s each on 32 vCPUs (AMD EPYC, Intel Xeon).", "relaxations with a learned potential, and not DFT, 9 runs (559 to 575 atoms): 5 to 14 s each on one shared H100.", "HSE06 single point of the defect in the dipole's cell, with a search for lower electronic states, in our DFT code, 2 runs (559 atoms): 39 to 44 s each on one H200.", "HSE06 single point of the host alone in the dipole's cell, with a search for lower electronic states, in our DFT code (560 atoms): 49 s on one H100.", "HSE06 single point of the defect in the dipole's cell, with a search for lower electronic states, in our DFT code (559 atoms): 48 s on one H100.", "r²SCAN relaxation of carriers that the clean core traps, in the dipole's cell, with a search for lower electronic states, in our DFT code, 2 runs (560 atoms): 529 to 591 s each on 32 vCPUs (AMD EPYC).", "dielectric-dependent r²SCAN hybrid single point of the defect in the dipole's cell, with a search for lower electronic states, in our DFT code (559 atoms): 51 s on one H200.", "dielectric-dependent r²SCAN hybrid single point of the host alone in the dipole's cell, with a search for lower electronic states, in our DFT code (560 atoms): 56 s on one H200.", "r²SCAN relaxation of the host alone in the perfect supercell, with a search for lower electronic states, in our DFT code (576 atoms): 321 s on 32 vCPUs (AMD EPYC).", "r²SCAN relaxation of the defect in the perfect supercell, with a search for lower electronic states, in our DFT code, 11 runs (575 atoms): 535 to 1,162 s each on 32 vCPUs (AMD EPYC).", "r²SCAN relaxation of the defect in the perfect supercell, with a search for lower electronic states, in our DFT code, 4 runs (575 atoms): 35 to 52 s each on one H100.", "HSE06 single point of the defect in the perfect supercell, with a search for lower electronic states, in our DFT code, 2 runs (575 atoms): 50 to 51 s each on one H100.", "HSE06 single point of the host alone in the perfect supercell, with a search for lower electronic states, in our DFT code (576 atoms): 47 s on one H100.", "HSE06 single point of the defect in the perfect supercell, with a search for lower electronic states, in our DFT code, 3 runs (575 atoms): 43 to 54 s each on one H200.", "dielectric-dependent r²SCAN hybrid single point of the defect in the perfect supercell, with a search for lower electronic states, in our DFT code (575 atoms): 54 s on one H200.", "dielectric-dependent r²SCAN hybrid single point of the host alone in the perfect supercell, with a search for lower electronic states, in our DFT code (576 atoms): 56 s on one H200."]}